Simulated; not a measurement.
{"formula": "In4SnSe4", "space_group": "Pa-3", "property": "Bader charges", "method": {"name": "r²SCAN+rVV10, with Bader's analysis of the density", "program": "our DFT code", "known_error": "In our tests on over 100 crystals, our DFT code's and VASP's mean charges of an element differed by 0.01 e in the median, and by about 0.3 e at most, in perchlorates, where our DFT code's match a calculation with all the electrons."}, "notes": ["Sites are numbered by element in the order of the structure's list, and are given only where an element's atoms differ by 0.05 e or more.", "A Bader charge is not an oxidation state: in a salt it's usually smaller, and in an alloy it also counts how the atoms share the space.", "Our own script averages the atoms' charges, and gives any maximum of the density on a bond between two like atoms of a non-metal or metalloid to those atoms.", "The values leave out spin–orbit coupling.", "The remaining notes are on the crystal's structure and ground state.", "The gap in r²SCAN+rVV10 is typically 20 to 30% too narrow, by our tests.", "With spin–orbit coupling a gap in r²SCAN+rVV10 is usually too narrow, so it needn't be nearer the real one than the gap without."], "caution": "The crystal's structure or ground state is in some doubt; see the notes after the results.", "values": {"mean_charges_e": {"In": 0.84, "Sn": -0.08, "Se": -0.82}, "charges_of_unlike_sites_e": {"Se1": -0.77, "Se2": -0.84}, "mean_basin_volumes_Å3": {"In": 22.9, "Sn": 33.2, "Se": 33.9}}, "structure": {"cell": {"a": 12.774}, "sites": [["In", "8c", 0.225, 0.225, 0.225], ["In", "24d", 0.0326, 0.5685, 0.7258], ["Sn", "8c", 0.0981, 0.0981, 0.0981], ["Se", "8c", 0.4254, 0.4254, 0.4254], ["Se", "24d", 0.072, 0.7352, 0.1733]], "relaxed_in": "r²SCAN+rVV10", "starting_structure": "a calculated one from the Materials Project"}, "ground_state": {"method": "r²SCAN+rVV10", "program": "our DFT code", "energy_above_hull_meV_per_atom": 0, "magnetic_order": "none"}, "notes_on_the_results": {"notes": ["The remaining notes are on the crystal's structure and ground state.", "The ground state's band edges weren't searched for again with spin–orbit coupling, so its gap with that may be too wide."]}, "run_times": {"this_property": ["Our DFT code, r²SCAN+rVV10 single point with Bader charges (72 atoms, 3×3×3 k-mesh): 98 s on 16 vCPUs (Intel Xeon)."]}}